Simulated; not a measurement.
{"formula": "La2AgZn", "space_group": "P4/mmm", "property": "magnetic ground state among collinear orders", "method": {"name": "r²SCAN", "program": "dft", "known_error": "On metals with no moment on V to Ni or in an f shell in our tests, it told rightly whether a magnet has a net moment or is an antiferromagnet in 4 of 7, gave moments to 7 of 18 that have no magnetic order, and made weak magnets' moments several times too large. Its competing phases and elements may have used any of our builds. Put on one zero, their energies agreed within 0.13 meV per atom in nine of ten, but about one magnetic run in fifty ended in another state."}, "notes": ["The moments are spins alone, and a site's is that within a sphere whose radius is about 0.4 of its atom's shortest bond.", "This is the lowest state found from seven collinear starts."], "caution": "Some of these results are doubtful; see the notes after them.", "values": {"magnetic_order": "ferromagnetic", "kind_of_order_is_decided_in_this_method": false, "net_moment_μB_per_formula_unit": 0.33, "magnetisation_T": 0.035, "site_moments_μB": {"La": 0.07}, "spin_polarisation_at_fermi_level_percent": -2}, "structure": {"cell": {"a": 3.807, "c": 7.463}, "sites": [["La", "2g", 0, 0, 0.2597], ["Ag", "1c", 0.5, 0.5, 0], ["Zn", "1d", 0.5, 0.5, 0.5]], "relaxed_in": "r²SCAN", "starting_structure": "a calculated one from the Alexandria database"}, "ground_state": {"method": "r²SCAN", "program": "dft", "energy_above_hull_meV_per_atom": 2}, "notes_on_the_results": {"notes": ["Its moments are too faint for the states to be ranked, so the kind of order isn't decided.", "The polarisation is averaged over about 0.1 eV, and is negative since it favours the minority spin.", "Learned potentials relaxed some other structures of this formula and put them higher, and DFT didn't calculate them, so one may still be lower.", "DFT often gives a metal weak moments that the real one lacks, so this one's may not be real."]}}